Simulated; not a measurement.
{"material": "amorphous Hf₃₂Te₆₈ oxide", "nominal_atomic_percent": {"Hf": 10.67, "O": 66.67, "Te": 22.67}, "how_its_cells_were_made": "The learned potential PET-MAD-S 1.6 cooled 6 melts of about 102 atoms (starting temperature 3900 to 4400 K) at 86 to 97 K/ps, with its pressure corrected to DFT's, to 45% of their starting temperature, and then to 300 K in a few ps. VASP, in r²SCAN+rVV10 without spin, then relaxed each glass's atoms and volume at 0 K. Springs kept the hot anions from pairing. So fast a quench leaves more disorder than a real glass has, and the composition may really crystallise or unmix.", "cell": "Number 6 of 6. One cell's values scatter about the glass's.", "atoms_in_the_cell": {"Hf": 11, "O": 68, "Te": 23}, "structure": {"method": "A learned potential's quench, last relaxed in r²SCAN+rVV10 by our DFT code.", "cubic_cell_side_angstrom": 11.549, "positions_angstrom": {"Hf": [[7.17, 0.93, 2.56], [0.17, 5.67, 2.3], [6.79, 0.9, 10.52], [10.91, 5.62, 5.89], [7.03, 0.03, 5.84], [2.38, 4.53, 5.65], [4.13, 6.62, 0.87], [2.61, 6.6, 8.44], [6.38, 4.15, 1.63], [4.29, 10.29, 0.06], [8.16, 6.79, 1.47]], "O": [[5.75, 0.41, 4.15], [5.53, 4.6, 3.53], [5.55, 10.99, 1.84], [11.27, 7.57, 5.16], [2.99, 4.43, 7.76], [0.31, 6.1, 11.42], [3.04, 6.17, 10.57], [10.03, 4.49, 10.01], [8.74, 7.88, 5.75], [6.96, 2.08, 6.27], [6.02, 2.63, 0.02], [3.7, 3.19, 9.99], [7.18, 9.84, 4.73], [6.11, 6.28, 1.41], [11.34, 0.37, 9.11], [7.95, 2.73, 1.9], [3.32, 1.11, 3.68], [8.59, 11.19, 10.07], [7.91, 8.02, 3.01], [1.33, 5.75, 4.16], [4.04, 7.09, 2.92], [2.24, 5.79, 1.42], [5.11, 10.73, 6.48], [1.95, 1.67, 8.37], [4.66, 0.71, 10.89], [7.9, 0.48, 0.67], [6.54, 1.76, 8.78], [1.63, 1.21, 11.39], [3.4, 8.55, 7.52], [2.92, 8.66, 0.85], [10.59, 0.81, 1.0], [3.05, 2.6, 6.07], [8.73, 10.75, 2.52], [7.96, 4.87, 0.29], [7.09, 6.44, 9.63], [4.65, 6.45, 8.47], [6.2, 10.42, 10.81], [0.77, 10.05, 10.85], [10.16, 6.1, 7.69], [3.1, 11.24, 1.57], [1.4, 8.09, 9.17], [0.52, 4.11, 6.18], [9.26, 1.32, 7.95], [8.87, 5.12, 5.67], [9.86, 2.63, 5.56], [4.04, 5.93, 5.42], [5.45, 2.36, 2.5], [0.87, 5.48, 9.01], [7.93, 5.26, 2.91], [3.3, 10.13, 9.91], [10.53, 4.76, 3.79], [9.24, 11.16, 5.89], [0.09, 0.82, 6.38], [6.32, 8.3, 7.29], [7.46, 10.91, 7.7], [0.44, 3.99, 1.32], [3.02, 3.73, 3.81], [7.96, 8.29, 0.04], [0.91, 7.77, 2.74], [10.08, 6.57, 1.65], [8.35, 2.47, 10.41], [8.21, 1.06, 4.22], [8.73, 8.4, 8.54], [4.51, 4.52, 0.75], [1.68, 6.49, 6.51], [0.6, 10.32, 1.87], [5.12, 8.23, 11.34], [6.24, 4.3, 7.88]], "Te": [[5.3, 6.37, 4.11], [9.42, 10.86, 0.71], [4.23, 11.03, 3.24], [9.26, 10.92, 8.3], [1.02, 8.71, 0.89], [1.6, 9.99, 9.16], [1.69, 4.8, 11.41], [3.55, 2.59, 7.96], [10.24, 0.93, 4.93], [5.66, 5.22, 9.44], [7.75, 2.81, 7.8], [11.53, 1.85, 8.02], [4.81, 8.9, 6.34], [4.46, 2.62, 4.24], [9.28, 3.5, 0.07], [10.79, 6.22, 9.6], [1.53, 7.58, 4.69], [4.09, 2.44, 0.13], [8.01, 7.18, 7.36], [1.06, 0.71, 1.48], [8.82, 9.11, 4.21], [8.77, 4.02, 4.15], [6.71, 8.59, 10.22]]}}, "density": {"method": "The volume that VASP's r²SCAN+rVV10 gave after the learned potential's quench.", "known_error": "It was 4% from the measured density (root mean square) in 45 oxide glasses and dense films.", "g_per_cm3": 6.45}, "thermal_conductivity": {"method": "Calculated by the harmonic theory of Allen and Feldman, in r²SCAN+rVV10 without spin, by our plane-wave PAW DFT code. That relaxed the cell's atoms again at its volume, to 0.003 eV/Å, and found its force constants by perturbation theory, at 500 eV and Γ. They were interpolated to 4×4×4 wavevectors, with the long-ranged forces of the Born charges. A mode's diffusivity sums its couplings to the others by the heat flux, and we gave that sum's delta function a Gaussian's standard deviation of 0.96 meV, which is four spacings of the lower half of the modes. The modes have Bose–Einstein statistics, and the structure is frozen at every temperature. Anharmonicity, the long free paths of sound waves, any electrons' heat and a film's interfaces are left out.", "known_error": "It usually reads low, and it failed its check on films. For about 55 bulk oxide glasses at room temperature, it gave a median 0.8 of the measured value, and 0.65 to 1.1 for eight in ten. About a quarter of those were measured as diffusivities, which we multiplied by our own heat capacities. For 19 oxide and nitride films the median was 0.8 too, but that range was 0.5 to 1.6, and it predicted the changes between one laboratory's films no better than assuming none. In–Zn and In–Ga–Zn oxides read 0.45 to 0.75, and no oxide of Hf or Zr could be checked. Other temperatures are nearly unchecked, and the cold values can be much lower still, as Si₃N₄'s was at 100 K.", "at_300_k_w_per_m_k": 0.556, "along_x_y_and_z_at_300_k_w_per_m_k": [0.536, 0.54, 0.592], "by_temperature_w_per_m_k": {"100 K": 0.301, "150 K": 0.398, "200 K": 0.468, "250 K": 0.519, "300 K": 0.556, "400 K": 0.602, "500 K": 0.629, "600 K": 0.644}}, "dielectric_response": {"method": "Perturbation theory in r²SCAN+rVV10 by our DFT code, on a shifted 2×2×2 mesh, with the ions' part from the harmonic modes at Γ. One soft mode can dominate that part in a cell.", "known_error": "These weren't themselves checked against measurements. In 356 oxide cells both constants were a median 2% above those of a method in VASP, whose static constant erred by about 25% against measured oxides. That one was 1.6 to 1.8 times too high for five of nine films with much La or Zr, and only 0.4 to 0.6 of the four highest measured constants, those of Nb₂O₅, SrTa₂O₆, LaLuO₃ and a bismuth borate.", "electronic_dielectric_constant": 4.36, "static_dielectric_constant": 21.4, "mean_born_charges_e": {"Hf": 5.08, "O": -2.25, "Te": 4.22}}, "run_times": ["r²SCAN+rVV10 relaxation, perturbation theory with a field and Allen–Feldman sums in our DFT code (102 atoms): 978 s on 16 vCPUs (AMD EPYC)."]}